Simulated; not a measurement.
{"formula": "ZnSn2O5", "space_group": "Cmcm", "property": "point defect", "of": {"defect": "interstitial O"}, "method": {"name": "HSE06 supercell at one k-point, with the atoms held where r²SCAN left them after a search in PBEsol, and corrected for its size", "program": "VASP 6.6.1, with our DFT code for the band gap and the permittivities, and pydefect 0.10.1 for the correction", "known_error": "This sort of defect wasn't checked systematically, but donors' levels deeper than 0.1 eV were 0.3 eV from measured ones on average, and anion vacancies' 0.5 eV."}, "notes": ["Charges from +2 to −2 were calculated, in a supercell of 80 atoms whose images lie 10.3 Å apart. There, at one mean-value k-point, away from Γ, VASP relaxed 16 defect structures with PBEsol, and then, with r²SCAN, the best at each charge that the defect held. A relaxation stops, often at its first step in the second functional, once it is predicted to gain under 4 meV more in the first or 8 meV in the second, and that gain is counted. One that runs out of steps may have up to 50 meV left. The size correction (after Kumagai and Oba) uses a static permittivity of 9.2 to 15.7 by axis.", "Each charge's spin was chosen at a k-point that splits degenerate levels, and in PBEsol unless another came close there, so a higher one may be the true one. Only its likeliest places were calculated, so a lower one may have been missed. Only the nearest neighbours are listed, so longer bonds may be left out.", "The remaining notes are on the crystal's structure and ground state.", "The gap of an oxide of Zn, Cd, In or tetravalent Sn in r²SCAN is often half the real one."], "caution": "Some of these results are doubtful; see the notes after them.", "structure": {"cell": {"a": 3.937, "b": 10.326, "c": 10.28}, "sites": [["Zn", "4c", 0, 0.1823, 0.25], ["Sn", "8f", 0, 0.1368, 0.567], ["O", "4c", 0, 0.7752, 0.25], ["O", "8f", 0, 0.0513, 0.1135], ["O", "8f", 0, 0.3076, 0.06]], "relaxed_in": "r²SCAN", "starting_structure": "a calculated one from the Alexandria database"}, "values": {"host_band_gap_eV": 2.74, "stable_charges": [2, 1, 0, -2], "transition_levels": [{"charges": "+2/+1", "above_valence_band_eV": 0.48, "below_conduction_band_eV": 2.27}, {"charges": "+1/0", "above_valence_band_eV": 0.75, "below_conduction_band_eV": 1.99}, {"charges": "0/-2", "above_valence_band_eV": 2.04, "below_conduction_band_eV": 0.7}]}, "ground_state": {"method": "r²SCAN", "program": "our DFT code", "energy_above_hull_meV_per_atom": 85, "magnetic_order": "none"}, "notes_on_the_results": {"notes": ["VASP then ran HSE06 on five of the defect's structures and on the perfect cell, with the atoms held. Those are the states that were stable in r²SCAN or might become so, and the hybrid hasn't tested any other charge. The valence-band top is the perfect cell's highest level, moved by r²SCAN's step from its k-point to the true top, and the gap of 2.7 eV is HSE06's by our DFT code. These values leave out spin–orbit coupling, which hardly changes the ground state's gap.", "As the Fermi level rises through the gap, the defect's charge goes from +2 to +1, then 0, then −2. (+2/+1) lies 0.48 eV above the valence-band top and 2.27 eV below the conduction-band bottom. (+1/0) lies 0.75 eV above the valence-band top and 1.99 eV below the conduction-band bottom. (0/−2) lies 2.04 eV above the valence-band top and 0.70 eV below the conduction-band bottom. It takes more than one electron at once (negative U), and there the charge −1 lies 0.79 eV higher.", "Counting from the valence-band top, the study from r²SCAN's energies, in the same gap, has (+2/+1) at 0.44 eV; (+1/0) at 0.84 eV; (0/−2) at 1.84 eV.", "At a charge of −2, it has 1 Zn at 1.94 Å and 2 Sn at 2.08 to 2.19 Å, and one Zn atom has moved 1.2 Å towards it. At a charge of 0, it has 1 O at 1.46 Å, and one O atom has moved 0.7 Å away from it. At a charge of +1, with one unpaired electron and 71% of the atoms' spin on one O, it has 1 O at 1.38 Å. At a charge of +2, it has 2 O at 1.48 Å, and 2 O atoms have moved 0.7 to 0.8 Å towards it.", "At a charge of +1, HSE06 leaves a force of 1.5 eV/Å, net of any in the perfect cell, on an atom, so that state might gain up to some tenths of an eV by relaxing.", "In the study in r²SCAN, the last hole at a charge of +2 is bound hardly more deeply, if at all, than one that traps itself in the perfect crystal, which gains 0.37 eV with its self-interaction avoided. So it may belong or pass to the host, and that charge may not be stable. HSE06 often makes so wide a gap too narrow, by a few tenths of an eV or, in the widest, by over 2 eV, so levels may lie further from one edge or both than is given, and one just inside the true gap may be missed."]}, "run_times": {"this_property": ["Our DFT code, r²SCAN single point (16 atoms, 48 k-points): 11 s on 4 vCPUs (Intel Xeon Platinum 8259CL).", "Our DFT code, HSE06 single point with band energies (16 atoms, 81 k-points, bands at 3 k-points): 83 s on 16 vCPUs (Intel Xeon).", "Our DFT code, r²SCAN single point with band energies (16 atoms, 96 k-points, bands at 4 k-points): 12 s on 4 vCPUs (Intel Xeon 6975P-C).", "Our DFT code, r²SCAN DFPT Γ-point phonons, permittivity and Born charges with their ground state (16 atoms, 80 k-points, further k-points of its own for the field's response): 6.0 min on 4 vCPUs (Intel Xeon Platinum 8488C).", "pydefect, finite-size charge corrections, 19 runs: 2 to 3 s each on 4 vCPUs, summing to 53 s.", "Its runs, timed or not, include those on the perfect crystal, and the semilocal search for the defect's structures."]}}